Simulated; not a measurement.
{"formula": "CaY2HfO6", "space_group": "R3", "property": "band gap under pressure", "method": {"name": "r²SCAN, from cells of slightly less and more volume with the shape and atoms relaxed, at 0 K", "program": "dft", "known_error": "In our tests of r²SCAN on nine mostly stiff crystals without moments, the gap's dE/d ln V was on average 1.0 eV from the measured one and its dE/dP 7 meV per GPa, though a soft crystal's error per GPa can be many times that."}, "notes": ["The slopes leave out spin–orbit coupling, which can change them.", "The remaining notes are on the crystal's structure and ground state.", "The gap in r²SCAN is typically 20 to 30% too narrow, by our tests."], "structure": {"cell": {"a": 5.692, "c": 14.922}, "sites": [["Ca", "3a", 0, 0, 0], ["Y", "3a", 0, 0, 0.2186], ["Y", "3a", 0, 0, 0.7212], ["Hf", "3a", 0, 0, 0.5093], ["O", "9b", 0.0073, 0.3699, 0.7803], ["O", "9b", 0.0584, 0.6732, 0.2733]], "relaxed_in": "r²SCAN", "starting_structure": "a calculated one from the Alexandria database"}, "values": {"gap_slope_with_pressure_meV_per_GPa": 13.6, "gap_slope_with_log_volume_eV": -1.87, "least_direct_gap_slope_with_log_volume_eV": -1.38, "hydrostatic_bulk_modulus_GPa": 138}, "ground_state": {"method": "r²SCAN", "program": "dft", "energy_above_hull_meV_per_atom": 49, "band_gap_eV": 5.24, "band_gap_with_spin_orbit_eV": 5.24, "magnetic_order": "none"}, "notes_on_the_results": {"notes": ["With 2% less and more volume (steps of 0.02 in ln V), and the shape and atoms relaxed, the pressure changes by +2.86 and −2.66 GPa, which is a bulk modulus of 138 GPa. Each 1% of volume changes a by 0.23% and c by 0.53%.", "The r²SCAN gap changes by +35 meV when squeezed and by −40 meV when stretched, so dE/d ln V is −1.87 eV and dE/dP is 13.6 meV per GPa.", "The least direct gap changes by +25 meV when squeezed and by −30 meV when stretched, so its dE/d ln V is −1.38 eV and its dE/dP is 10.0 meV per GPa."]}, "run_times": {"this_property": ["r²SCAN relaxation in a fixed cell, 5 runs (10 atoms, 320 k-points): from 10 s (3 steps) to 17 s (5 steps) on 16 vCPUs (AMD EPYC), summing to 68 s.", "r²SCAN single point with band energies, 3 runs (10 atoms, 4×4×4 k-mesh, bands at 44 k-points): 11 to 12 s each on 4 vCPUs (AMD EPYC), summing to 34 s.", "Together these used 20 vCPU-minutes."]}}